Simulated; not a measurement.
{"formula": "Ag3CuF6", "space_group": "P-1", "property": "Bader charges", "method": {"name": "r²SCAN+U (U = 3 eV on Cu), with Bader's analysis of the density", "program": "our DFT code", "known_error": "In our tests on over 100 crystals, our DFT code's and VASP's mean charges of an element differed by 0.01 e in the median, and by about 0.3 e at most, in perchlorates, where our DFT code's match a calculation with all the electrons."}, "notes": ["Sites are numbered by element in the order of the structure's list, and are given only where an element's atoms differ by 0.05 e or more.", "A Bader charge is not an oxidation state: in a salt it's usually smaller, and in an alloy it also counts how the atoms share the space.", "Our own script averages the atoms' charges, and gives any maximum of the density on a bond between two like atoms of a non-metal or metalloid to those atoms.", "The remaining notes are on the crystal's structure and ground state.", "r²SCAN+U can choose the wrong magnetic order, or give one to a crystal that really has none.", "Where Cu is beyond divalent, the gap and the moments can be false: r²SCAN with a U gave both to LaCuO₃, whose films are paramagnetic metals (Wang et al., arXiv:2504.07369, 2025).", "With a U, an order of the d orbitals can distort a crystal far more than it really does."], "caution": "The crystal's structure or ground state is in some doubt; see the notes after the results.", "values": {"mean_charges_e": {"Ag": 0.93, "Cu": 1.45, "F": -0.71}, "charges_of_unlike_sites_e": {"Ag1": 0.84, "Ag2": 1.13, "Ag3": 0.84}, "mean_basin_volumes_Å3": {"Ag": 17.0, "Cu": 8.4, "F": 12.2}}, "structure": {"cell": {"a": 5.864, "b": 6.752, "c": 6.937, "alpha": 91.83, "beta": 90.34, "gamma": 104.37}, "sites": [["Ag", "2i", 0.0306, 0.7698, 0.4301], ["Ag", "2i", 0.2525, 0.4897, 0.0526], ["Ag", "2i", 0.4661, 0.9561, 0.7545], ["Cu", "1a", 0, 0, 0], ["Cu", "1h", 0.5, 0.5, 0.5], ["F", "2i", 0.0452, 0.9396, 0.7388], ["F", "2i", 0.1745, 0.7767, 0.0977], ["F", "2i", 0.205, 0.4789, 0.3563], ["F", "2i", 0.3038, 0.5355, 0.7579], ["F", "2i", 0.3206, 0.193, 0.0077], ["F", "2i", 0.4219, 0.2116, 0.5236]], "relaxed_in": "r²SCAN+U (U = 3 eV on Cu)", "starting_structure": "a calculated one from the Alexandria database"}, "ground_state": {"method": "r²SCAN+U", "program": "our DFT code", "energy_above_hull_meV_per_atom": 23, "magnetic_order": "antiferromagnetic"}, "notes_on_the_results": {"notes": ["The remaining notes are on the crystal's structure and ground state.", "The crystal's relaxation began in space group R-3 with 20 atoms in the primitive cell, and didn't keep that symmetry.", "Another structure of this formula, one from OQMD in space group P2_1/c, lies 11 meV per atom below the crystal.", "The crystal has moments on Ag, which has no U, and in our tests on such compounds the gap in r²SCAN+U was typically a third of HSE06's."]}, "run_times": {"this_property": ["Our DFT code, r²SCAN+U single point with Bader charges (40 atoms, 80 k-points, spin-polarised): 2.0 min on 16 vCPUs (AMD EPYC)."]}}